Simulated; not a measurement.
{"formula": "CaYPtSi3", "space_group": "Imm2", "property": "relaxed structure and formation energy", "method": {"name": "r²SCAN", "program": "dft", "known_error": "On alloys and other crystals with few anions or none in our tests, it missed measured formation enthalpies by 0.05 eV per atom and volumes by 1.5% on average. Its competing phases and elements may have used any of our builds. Put on one zero, their energies agreed within 0.13 meV per atom in nine of ten, but about one magnetic run in fifty ended in another state."}, "notes": ["A learned potential took the relaxation's first steps, and DFT finished it. No distortion of lower symmetry was looked for, except any that an order of spins or orbitals brings, so the crystal may be unstable against one.", "The values with spin–orbit coupling rest on a further run, with no atom moved. All the others leave it out.", "The hull is built from a list of measured and predicted phases of these elements, in the same method. Most of those were relaxed by a learned potential and then loosely by DFT, which in a few left the potential's cell as it was.", "In our tests the cohesive energies of 22 transition metals missed by 0.4 eV per atom on average, and a compound carries its elements' errors in proportion.", "The states at the Fermi level are averaged over about 0.1 eV.", "A label such as Si1 counts that element's sites, in the structure's order.", "The formation energy is relative to fcc Ca, hcp Y (ferromagnetic in r²SCAN, unlike the real metal; the moments lower that metal by about 40 meV per Y atom), fcc Pt and diamond Si.", "Our list of phases has no other structure of this formula, so none was compared."], "values": {"formation_energy_eV_per_atom": -0.889, "energy_above_hull_meV_per_atom": 80, "cohesive_energy_eV_per_atom": 5.2, "band_gap_eV": 0.0, "states_at_fermi_level_per_eV_per_atom": 0.5, "unenhanced_sommerfeld_coefficient_mJ_per_K2_per_mol_of_atoms": 1.17, "density_g_per_cm3": 5.74, "volume_Å3_per_atom": 19.68, "magnetic_order": "none", "formation_energy_with_spin_orbit_eV_per_atom": -0.882, "band_gap_with_spin_orbit_eV": 0.0, "states_at_fermi_level_with_spin_orbit_per_eV_per_atom": 0.47, "dimensions_of_bonding": 3, "is_polar": true, "nearest_neighbours_Å": {"Si–Si": 2.33, "Pt–Si": 2.37, "Y–Si": 3.07, "Ca–Si": 3.08}, "neighbours": {"Ca": "8 Si (4 at 3.08, 2 at 3.11 and 2 at 3.23 Å) and 4 Pt at 3.13 Å", "Y": "10 Si (4 at 3.07, 4 at 3.13 and 2 at 3.20 Å) and 2 Pt at 3.11 Å", "Pt": "3 Si (1 at 2.37 and 2 at 2.40 Å), 2 Y at 3.11 Å and 4 Ca at 3.13 Å", "Si1": "2 Si at 2.37 Å, 1 Pt at 2.37 Å, 4 Ca at 3.08 Å and 2 Y at 3.20 Å", "Si2": "1 Si at 2.33 Å, 2 Pt at 2.40 Å, 2 Ca at 3.11 Å and 4 Y at 3.13 Å", "Si3": "3 Si (1 at 2.33 and 2 at 2.37 Å), 4 Y at 3.07 Å and 2 Ca at 3.23 Å"}, "shortest_distances_of_other_pairs_Å": {"Ca–Ca": 3.91, "Y–Y": 3.91, "Pt–Pt": 3.91}, "lowest_mixture_of_other_formulas": [{"formula": "Ca2PtSi3", "space_group": "P6/mmm", "share_of_atoms": 0.5, "formation_energy_eV_per_atom": -0.848, "structure_is_by_analogy": true}, {"formula": "Y2PtSi3", "space_group": "P6/mmm", "share_of_atoms": 0.5, "formation_energy_eV_per_atom": -1.089, "structure_is_by_analogy": true}], "energy_above_that_mixture_meV_per_atom": 80}, "structure": {"cell": {"a": 3.906, "b": 4.197, "c": 14.406}, "sites": [["Ca", "2a", 0, 0, 0], ["Y", "2b", 0, 0.5, 0.2542], ["Pt", "2a", 0, 0, 0.5865], ["Si", "2a", 0, 0, 0.4222], ["Si", "2b", 0, 0.5, 0.6678], ["Si", "2b", 0, 0.5, 0.8296]], "relaxed_in": "r²SCAN", "before_relaxation": {"source": "a calculated one, made by putting other elements into a structure from the Materials Project or the Crystallography Open Database and relaxing it with the learned potential PET-OMat", "space_group": "Imm2", "cell": {"a": 3.983, "b": 4.17, "c": 14.378}, "sites": [["Ca", "2a", 0, 0, 0], ["Y", "2b", 0, 0.5, 0.2545], ["Pt", "2a", 0, 0, 0.5854], ["Si", "2a", 0, 0, 0.4197], ["Si", "2b", 0, 0.5, 0.6677], ["Si", "2b", 0, 0.5, 0.8294]]}}, "notes_on_the_results": {"notes": ["No lower state came from starting with parallel spins."]}, "run_times": {"relaxation_and_ground_state": ["r²SCAN single point, 5 runs (6 atoms): from 10 s (288 k-points, light settings) to 20 s (800 k-points) on 4 vCPUs (AMD EPYC), summing to 69 s.", "r²SCAN relaxation (6 atoms, 336 k-points, 6 steps): 26 s on 4 vCPUs (AMD EPYC).", "r²SCAN relaxation (6 atoms, 800 k-points, 5 steps): 13 s on 16 vCPUs (AMD EPYC).", "r²SCAN single point with band energies (6 atoms, 392 k-points, bands at 327 k-points): 12 s on 16 vCPUs (AMD EPYC).", "r²SCAN single point with density of states (6 atoms, 196 k-points, 1,568-point k-mesh for the density of states): 30 s on 4 vCPUs (AMD EPYC).", "r²SCAN+SOC single point with density of states (6 atoms, 196 k-points, 1,568-point k-mesh for the density of states): 25 s on 16 vCPUs (AMD EPYC).", "Together these used 22 vCPU-minutes."]}}